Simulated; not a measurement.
{"formula": "VCu2Au8", "space_group": "C2/m", "property": "relaxed structure and formation energy", "method": {"name": "r²SCAN", "program": "dft", "known_error": "On magnetic metals in our tests, it missed measured formation enthalpies by 0.08 eV per atom and volumes by 2% on average. Its competing phases and elements may have used any of our builds. Put on one zero, their energies agreed within 0.13 meV per atom in nine of ten, but about one magnetic run in fifty ended in another state."}, "notes": ["A learned potential took the relaxation's first steps, and DFT finished it. No distortion of lower symmetry was looked for, except any that an order of spins or orbitals brings, so the crystal may be unstable against one.", "The values with spin–orbit coupling rest on a further run, with no atom moved and the spins started along c. All the others leave it out.", "The hull is built from a list of measured and predicted phases of these elements, in the same method. Most of those were relaxed by a learned potential and then loosely by DFT, which in a few left the potential's cell as it was.", "In our tests the cohesive energies of 22 transition metals missed by 0.4 eV per atom on average, and a compound carries its elements' errors in proportion.", "The states at the Fermi level are averaged over about 0.1 eV.", "A label such as Au1 counts that element's sites, in the structure's order.", "The formation energy is relative to bcc V, fcc Cu and fcc Au.", "Our list of phases has no other structure of this formula, so none was compared.", "r²SCAN can give a metal moments that are too large, or that the real one lacks, and can choose the wrong order."], "values": {"formation_energy_eV_per_atom": -0.021, "energy_above_hull_meV_per_atom": 52, "cohesive_energy_eV_per_atom": 3.64, "band_gap_eV": 0.0, "states_at_fermi_level_per_eV_per_atom": 0.32, "unenhanced_sommerfeld_coefficient_mJ_per_K2_per_mol_of_atoms": 0.74, "density_g_per_cm3": 16.14, "volume_Å3_per_atom": 16.4, "magnetic_order": "antiferromagnetic", "kind_of_order_is_decided_in_this_method": true, "net_moment_μB_per_formula_unit": 0.0, "formation_energy_with_spin_orbit_eV_per_atom": -0.031, "band_gap_with_spin_orbit_eV": 0.0, "states_at_fermi_level_with_spin_orbit_per_eV_per_atom": 0.31, "dimensions_of_bonding": 3, "is_polar": false, "nearest_neighbours_Å": {"Cu–Au": 2.65, "V–Au": 2.74}, "neighbours": {"V": "10 Au at 2.74 to 2.97 Å", "Cu": "10 Au at 2.65 to 3.03 Å", "Au1": "2 V at 2.76 and 2.97 Å, 2 Cu at 2.78 Å and 10 Au (6 at 2.83 to 2.88 and 4 at 3.24 to 3.33 Å)", "Au2": "3 Cu (2 at 2.75 and 1 at 2.82 Å), 8 Au at 2.81 to 3.24 Å and 1 V at 2.81 Å", "Au3": "2 Cu at 2.70 and 2.97 Å and 10 Au at 2.76 to 3.24 Å", "Au4": "3 Cu (1 at 2.65, 1 at 2.67 and 1 at 3.03 Å), 2 V at 2.74 Å and 5 Au at 2.76 to 2.85 Å"}, "shortest_distances_of_other_pairs_Å": {"V–Cu": 3.29}, "lowest_mixture_of_other_formulas": [{"formula": "CuAu2", "space_group": "I4/mmm", "share_of_atoms": 0.545, "formation_energy_eV_per_atom": -0.046, "structure_is_from": "Alexandria"}, {"formula": "VAu3", "space_group": "P4/mmm", "share_of_atoms": 0.364, "formation_energy_eV_per_atom": -0.134, "structure_is_from": "Alexandria"}, {"formula": "Au", "share_of_atoms": 0.091}], "energy_above_that_mixture_meV_per_atom": 52}, "structure": {"cell": {"a": 15.342, "b": 4.741, "c": 4.982, "beta": 95.35}, "sites": [["V", "2a", 0, 0, 0], ["Cu", "4i", 0.368, 0, 0.1739], ["Au", "4i", 0.0922, 0, 0.5504], ["Au", "4i", 0.184, 0, 0.071], ["Au", "4i", 0.2794, 0, 0.6171], ["Au", "4i", 0.4586, 0, 0.741]], "relaxed_in": "r²SCAN", "before_relaxation": {"source": "a calculated one from the Alexandria database", "space_group": "C2/m", "cell": {"a": 15.583, "b": 4.813, "c": 5.001, "beta": 96.05}, "sites": [["V", "2a", 0, 0, 0], ["Cu", "4i", 0.3677, 0, 0.1754], ["Au", "4i", 0.0912, 0, 0.551], ["Au", "4i", 0.1824, 0, 0.0746], ["Au", "4i", 0.2781, 0, 0.622], ["Au", "4i", 0.4578, 0, 0.7394]]}}, "run_times": {"relaxation_and_ground_state": ["The learned potential PET-OMat, first guess at the structure, which DFT may not use (11 atoms): 9 s on 4 vCPUs (AMD EPYC).", "r²SCAN single point, 2 runs (11 atoms): 23 s (240 k-points, light settings) and 38 s (60 k-points, spin-polarised) on 4 vCPUs (Intel Xeon).", "r²SCAN single point, 11 runs (spin-polarised): from 9 s (11 atoms, 256 k-points, light settings) to 2.3 min (22 atoms, 144 k-points, light settings) on 16 vCPUs, summing to 6.5 min.", "r²SCAN relaxation, 3 runs (spin-polarised): from 21 s (11 atoms, 192 k-points, 5 steps) to 2.9 min (11 atoms, 540 k-points, 4 steps) on 16 vCPUs, summing to 3.8 min.", "r²SCAN single point with band energies (22 atoms, 288 k-points, bands at 232 k-points, spin-polarised): 7.7 min on 16 vCPUs (Intel Xeon).", "r²SCAN single point with density of states (22 atoms, 60 k-points, 480-point k-mesh for the density of states, spin-polarised): 47 s on 16 vCPUs (AMD EPYC).", "r²SCAN+SOC single point with density of states (22 atoms, 60 k-points, 480-point k-mesh for the density of states): 3.7 min on 16 vCPUs (AMD EPYC).", "Together these used 6.1 vCPU-hours."]}}